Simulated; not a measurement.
{"formula": "BiSbTe3", "space_group": "P2/m", "property": "a dopant's or impurity's charge states, levels and formation energy", "of": {"defect": "interstitial Cu"}, "series": ["Guests between the atoms in BiSbTe3 (P2/m)", "Cu between the atoms in different crystals"], "results": {"r²SCAN+rVV10": {"method": {"name": "r²SCAN+rVV10 supercell at one k-point, searched from several starting structures in PBEsol, corrected for its size, and set against HSE06's band edges, with the energies of the states that are stable or nearly so from a larger supercell of 100 atoms at four k-points", "program": "VASP 6.6.1 for the supercells and the alignment of the band edges, and our DFT code for the host's permittivities, gap in HSE06 and competing phases, with our own scripts for the search, the relaxations and the size correction", "known_error": "As it's run here, against 10 measured levels of interstitials (all in Si or Ge), this method was 0.08 eV off on average, or 7% of the gap (18% at worst), where guessing mid-gap is 27% off. Any that it didn't find in the gap (2) count as at its edge. That passed our mark. For impurities of all sorts it missed our pass mark in Ge, since it lacked over a fifth of the levels and it often mistook the change from one guest to another: 29 levels were 24% of the gap off on average, and mostly too high. The tests of the method as it's run here weren't blind: the calculation, and our rules for which values count, were refined after results on those cases had been seen, though nothing was fitted to them. Formation energies were checked only for 8 interstitial 3d metals in Si, and were 0.43 eV (16%) from measured ones on average, and mostly too low.", "formation_energies": "They are VASP's, all lowered by 0.01 eV, which is our DFT code's difference from it on single points at a charge of +1, each with its own elements. That is because VASP's PAW files here are lighter."}, "values": {"host_band_gap_in_HSE06_eV": 0.6, "stable_charges": [1, 0], "transition_levels": [{"charges": "+1/0", "rests_on": "a hydrogen-like model with r²SCAN's band mass", "above_valence_band_eV": 0.6, "below_conduction_band_eV": 0.0, "kind": "shallow donor"}], "formation_energy_with_fermi_level_at_valence_band_top_eV": {"+1": 0.25, "0": 0.86}, "formation_energy_with_fermi_level_in_mid_gap_eV": 0.55, "growth_for_these_energies": {"favours_the_defect": "most", "chemical_potentials_from_elements_at_0_K_eV": {"Cu": 0.0}, "in_equilibrium_with": ["elemental Cu"]}}, "bader_charges": {"method": "Bader's partition of r²SCAN+rVV10's density in our DFT code, on VASP's structures and spins, in units of e. They are usually much smaller than formal charges.", "by_the_cell's_charge": {"+1": {"guest": 0.2, "nearest_neighbours": [{"element": "Te", "count": 4, "mean_charge": -0.39, "in_the_perfect_crystal": -0.39}]}}}, "second_code": {"method": "Our DFT code repeated the stable states in r²SCAN+rVV10 as single points on VASP's structures and spins, with its own PAW files and its own energies of the elements. It then searched each for a lower electronic state, with the spin free and the atoms held. The structures, the band edges, any change in a larger supercell and any hydrogen-like estimate are taken from the first calculation, so those aren't checked.", "formation_energy_from_the_elements_in_mid_gap": {"VASP_eV": 0.56, "dft_eV": 0.55, "difference_as_percent": -1.4}, "search_by_charge": {"+1": "It found no state more than 0.05 eV lower."}}}, "HSE06": {"method": {"name": "HSE06 supercell at one k-point, with the atoms relaxed from where r²SCAN+rVV10 left them after a search in PBEsol, and corrected for its size, with r²SCAN+rVV10's changes of energy in a larger supercell of 100 atoms at four k-points", "program": "Our DFT code, after the semilocal runs in VASP 6.6.1, with our own scripts for the search, the relaxations and the size correction", "known_error": "As it's run here, against 9 measured levels of interstitials (all in Si or Ge), this method was 0.13 eV off on average, or 12% of the gap (28% at worst), where guessing mid-gap is 26% off. Any that it didn't find in the gap (2) count as at its edge. That missed our pass mark, since it lacked over a fifth of the levels. It gave no value for 1 more. For impurities of all sorts it missed our pass mark in Ge, since it lacked over a fifth of the levels and it often mistook the change from one guest to another: 30 levels were 24% of the gap off on average, and mostly too high. The tests of the method as it's run here weren't blind: the calculation, and our rules for which values count, were refined after results on those cases had been seen, though nothing was fitted to them."}, "values": {"host_band_gap_eV": 0.63, "stable_charges": [1, 0], "transition_levels": [{"charges": "+1/0", "rests_on": "a hydrogen-like model with r²SCAN's band mass", "above_valence_band_eV": 0.63, "below_conduction_band_eV": 0.0, "kind": "shallow donor"}]}}, "DD-RSH-CAM": {"method": {"name": "DD-RSH-CAM supercell at one k-point, with the atoms relaxed from where r²SCAN+rVV10 left them after a search in PBEsol, and corrected for its size, with r²SCAN+rVV10's changes of energy in a larger supercell of 100 atoms at four k-points", "program": "Our DFT code, after the semilocal runs in VASP 6.6.1, with our own scripts for the search, the relaxations and the size correction", "known_error": "As it's run here, against 9 measured levels of interstitials (all in Si or Ge), this method was 0.23 eV off on average, or 20% of the gap (54% at worst), and mostly too high, where guessing mid-gap is 26% off. Any that it didn't find in the gap (2) count as at its edge. That missed our pass mark, since it lacked over a fifth of the levels. It gave no value for 1 more. For impurities of all sorts it missed our pass mark in Ge, since it lacked over a fifth of the levels and it often mistook the change from one guest to another: 30 levels were 23% of the gap off on average, and mostly too high. The tests of the method as it's run here weren't blind: the calculation, and our rules for which values count, were refined after results on those cases had been seen, though nothing was fitted to them."}, "values": {"host_band_gap_eV": 0.47, "stable_charges": [1, 0], "transition_levels": [{"charges": "+1/0", "rests_on": "a hydrogen-like model with r²SCAN's band mass", "above_valence_band_eV": 0.47, "below_conduction_band_eV": 0.0, "kind": "shallow donor"}]}}}, "agreement": "The functionals r²SCAN+rVV10, HSE06 and DD-RSH-CAM agree that this defect can turn positive (a donor level), and that it is stable at a charge of +1 and 0. A level counts here however deep it is, and needn't dope the crystal. The one level that can be compared is (+1/0): r²SCAN+rVV10, HSE06 and DD-RSH-CAM make it shallow by the same hydrogen-like model, and differ by under 1% of the gap. These results aren't independent: the hybrids start from r²SCAN+rVV10's structures and spins, or from each other's, and try no other charge, and r²SCAN+rVV10 takes HSE06's band edges.", "formation_energy_from_the_elements_in_mid_gap": {"about": "The guest comes from its element at 0 K, and any atom that it replaces returns to its own, so no compound limits their chemical potentials. The Fermi level is in the middle of HSE06's gap, and each method has its own lowest charge there. The elements have r²SCAN's structures and magnetic orders in each method, but for weak moments and moves worth under 0.05 eV, and any change that r²SCAN found in a larger supercell is added in each. Unless it's noted otherwise, the r²SCAN and rev-vdW-DF2 values are VASP's, shifted by our DFT code's difference from it on single points in r²SCAN. The HSE06 value comes from the same code and supercells as its levels, with no dispersion forces. The rev-vdW-DF2 value comes from single points in VASP on r²SCAN's structures and spins, at each charge within 0.5 eV of the lowest in r²SCAN. HSE06's and rev-vdW-DF2's formation energies haven't been checked against measurements.", "r²SCAN+rVV10": {"program": "VASP, shifted towards our DFT code", "charge": 1, "energy_eV": 0.55}, "HSE06": {"program": "our DFT code", "charge": 1, "energy_eV": 0.26, "by_charge_with_fermi_level_at_valence_band_top_eV": {"+1": -0.06}}, "rev-vdW-DF2": {"program": "VASP, shifted towards our DFT code", "charge": 1, "energy_eV": 0.56}, "agreement": {"on_the_sign": "they agree", "spread_eV": 0.3, "spread_as_percent_of_the_mean_size": 66}}, "explaining_quantities": {"about": "These are for the first supercell, and the charges that came out stable, except those whose energy is only an estimate. Each functional relaxes from the last one's structure, and stops once it's predicted to gain under 8 meV more (16 in r²SCAN, after its first step), so distances may be a few hundredths of an Å off its own minimum, or still the last one's. One k-point can split bonds that should be equal, by as much as 6% for a soft centre in a narrow gap, and so a splitting of that size doesn't show a real distortion. A guest's move off its site may be false too. Orbitals are Kohn–Sham ones at the supercell's one k-point, which misses the band edges, and count from that functional's own valence-band top with no correction for the cell's charge, so they aren't transition levels. The nearest atoms needn't all be bonded.", "host_band_edges_on_r²SCAN+rVV10's_structure_with_the_mean_potentials_aligned": {"r²SCAN+rVV10": {"valence_band_top_eV": 0.0, "conduction_band_bottom_eV": 0.44}, "HSE06": {"valence_band_top_eV": -0.16, "conduction_band_bottom_eV": 0.44}}, "host_static_permittivity_in_r²SCAN_principal_values": [27.1, 157.0, 159.9], "r²SCAN+rVV10": {"moments_and_shares": "within VASP's atomic spheres", "by_charge": {"+1": {"no_atom_moved_in_this_functional": true, "nearest_atoms_Å": {"Te": [2.57, 2.59, 2.6, 2.63]}, "largest_move_of_a_host_atom_Å": 0.17, "the_cell's_moment_μB": 0, "highest_filled_orbital": {"eV": -0.19, "percent_on_the_guest": 5}, "lowest_empty_orbital": {"eV": 0.62, "percent_on_the_guest": 1}}}}, "HSE06": {"moments_and_shares": "Hirshfeld's and Voronoi's, in our DFT code", "by_charge": {"+1": {"nearest_atoms_Å": {"Te": [2.6, 2.62, 2.62, 2.66]}, "largest_move_of_a_host_atom_Å": 0.18, "the_cell's_moment_μB": 0, "highest_filled_orbital": {"eV": -0.19, "percent_on_the_guest": 2}, "lowest_empty_orbital": {"eV": 0.9, "percent_on_the_guest": 1}}}}, "DD-RSH-CAM": {"moments_and_shares": "Hirshfeld's and Voronoi's, in our DFT code", "by_charge": {"+1": {"nearest_atoms_Å": {"Te": [2.61, 2.64, 2.64, 2.68]}, "largest_move_of_a_host_atom_Å": 0.23, "the_cell's_moment_μB": 0, "highest_filled_orbital": {"eV": -0.23, "percent_on_the_guest": 1}, "lowest_empty_orbital": {"eV": 0.71, "percent_on_the_guest": 1}}}}}, "structure": {"host": {"relaxed_in": "r²SCAN+rVV10", "relaxed_by": "our DFT code", "cell": {"a": 7.526, "b": 4.339, "c": 10.692, "beta": 103.61}, "sites": [["Bi", "2m", 0.3967, 0, 0.1951], ["Sb", "2n", 0.1013, 0.5, 0.8084], ["Te", "1a", 0, 0, 0], ["Te", "1e", 0.5, 0.5, 0], ["Te", "2m", 0.2064, 0, 0.646], ["Te", "2n", 0.2771, 0.5, 0.3604]], "starting_structure": "an ordered model of a disordered alloy, made by putting other elements into a structure from the Materials Project or the Crystallography Open Database and relaxing it with the learned potential PET-OMat"}, "defect_in_r²SCAN+rVV10": {"supercell_vectors_Å": [[-7.526, 8.678, 0.004], [5.016, 4.339, 10.388], [2.51, 8.678, -10.393]], "the_16_nearest_atoms_from_the_guest_by_charge_Å": {"+1": [["Te", 0.08, 0.04, 2.57], ["Te", -2.55, 0.07, -0.43], ["Te", 1.44, -2.1, -0.52], ["Te", 1.4, 2.15, -0.55], ["Bi", -1.22, -2.09, -2.18], ["Bi", -1.22, 2.21, -2.18], ["Sb", 2.6, 0.04, -2.29], ["Te", 0.04, 0.04, -4.24], ["Bi", -1.27, -2.19, 4.19], ["Te", 0.04, -4.29, 2.39], ["Bi", -1.25, 2.26, 4.19], ["Te", 3.71, -2.09, 2.45], ["Sb", 2.63, 0.06, 4.17], ["Te", -2.52, -4.26, -0.44], ["Te", 0.06, 4.38, 2.4], ["Te", 3.73, 2.24, 2.47]]}}}, "notes": {"on all the methods": ["Charges from +3 to −1 were calculated, in a supercell of 50 atoms whose images lie 11.5 Å apart. There, at one mean-value k-point, away from Γ, VASP relaxed 54 defect structures with PBEsol, and then, with r²SCAN+rVV10, the best at each charge that the defect held. A relaxation stops, often at its first step in the second functional, once it is predicted to gain under 4 meV more in the first or 8 meV in the second (16 after its first step), and that gain is counted. One that runs out of steps may have up to 50 meV left. The size correction (after Kumagai and Oba) uses a static permittivity of 27 to 160 by axis. Across a direct gap of only 0.47 eV that permittivity may be too large, and so the correction too small. It may also be unconverged. Of the structures in PBEsol, 24 began from random places, at a charge of +1. An earlier best structure at each such charge was also relaxed further in PBEsol, towards a tolerance of 0.2 meV. Where PBEsol left other forms near the best there, the lowest few were relaxed in r²SCAN+rVV10 too. That stage found no clearly lower state that is counted. Since the first supercell's size can decide between close structures, one more of them, at a charge of +1, was relaxed in r²SCAN+rVV10 in a larger one too. No clearly lower state came of that.", "Only its likeliest places and some random ones were calculated, so a lower one may have been missed.", "A guest that takes a host atom's site, and leaves that atom between the others, can count as this defect too, but the search often misses such forms. The values aren't compared with those of the two as separate defects, which may cost less.", "Only the nearest neighbours are listed, so longer bonds may be left out.", "Every value leaves out spin–orbit coupling, which in r²SCAN+rVV10 narrows the host's gap by 0.35 eV (78%).", "The host was relaxed with its symmetry kept. On a coarser k-mesh that both codes took, VASP's gap with the supercell's PAW files differs from our DFT code's in HSE06 by −0.069 eV (−11.4%), and in DD-RSH-CAM by −0.055 eV (−11.9%). The conduction-band bottom is set by our DFT code's gap, so depths below it from VASP's cells would change by as much against VASP's own.", "DD-RSH-CAM's share of exact exchange comes from the electronic permittivity in r²SCAN, and wasn't made self-consistent. Fitted to the screening in the random-phase approximation on r²SCAN's bands, its inverse range is 1.17 Å⁻¹.", "Spin–orbit coupling closes the host's gap in r²SCAN, or nearly does, and may invert its bands, so that gap's change may understate how far the edges move.", "The search can still miss a lower structure. In 91 settled defects of a random sample, twelve further random starting structures at each charge that they held lowered the least energy at some Fermi level by over 0.1 eV in 11, in r²SCAN's first supercell. The median of those falls was 0.4 eV (17% of the gap), and the largest 1.9 eV. Counting unstable charges too, 27 of 424 states fell by over 0.1 eV. This record's search had one more round than was tested there, and how often that still misses a structure wasn't measured.", "To scale any error here, 0.1 eV is 17% of this crystal's gap in HSE06. The tests and other runs of ours that the methods' notes cite mostly used earlier builds of the programs."], "on r²SCAN+rVV10": ["Aligned by the mean electrostatic potential, HSE06's valence-band top lies 0.16 eV below r²SCAN+rVV10's, and its conduction-band bottom 0.01 eV above r²SCAN+rVV10's, whose gap is 0.44 eV with the supercell's settings. Unless it is said below, a deep level stays put while those edges move, so its depth changes by that edge's shift.", "With r²SCAN+rVV10, VASP also relaxed the states that are stable or nearly so in a larger supercell, of 100 atoms whose images lie 15.1 Å apart, and corrected them likewise. That changed their energies by −0.02 eV at +1. In that cell they and the perfect crystal were last relaxed with four k-points in place of one, which by itself changed their energies by up to 0.01 eV. The results include those changes, while the structures are the first cell's. Any other charge takes the change of the nearest one that was repeated. Counting from the valence-band top, the first cell alone gave (+1/0) shallow, under 0.01 eV from the conduction-band bottom by a hydrogen-like model.", "The level (+1/0) is shallow: no deeper state of its electron was found by a search that began in PBEsol, and a hydrogen-like model with a calculated band mass of 0.17 free-electron masses binds it by under 0.01 eV.", "At a charge of +1, it has 4 Te at 2.57 to 2.63 Å.", "Where Cu has a partly filled d or f shell, its levels are less sure, since r²SCAN misplaces such a shell.", "The chemical potentials rest on energies at 0 K in r²SCAN+rVV10, by our DFT code, of the elements, the host and any competing phases, each relaxed within its symmetry and searched for lower magnetic states in small cells. Those phases were picked from lists of known and predicted crystals by earlier calculations and learned potentials' estimates, so one may have been missed. Unmeasured cells that seem to be only the host with a little of the guest weren't counted."], "on HSE06": ["Our DFT code then relaxed the perfect cell and two of the defect's structures in HSE06, on the same lattice but without dispersion forces. The perfect cell's atoms moved by up to 0.05 Å, which gained 0.05 eV, and the defect's structures were given the same moves beforehand. The valence-band top and the gap of 0.63 eV are HSE06's by our DFT code for the crystal's own cell, whose atoms were relaxed likewise, but on a k-mesh and with its symmetry kept. That widened the gap by 0.03 eV.", "At each structure's end our DFT code searched for a lower electronic state, with the net spin free. The atoms were held in that search, so it can miss a state that is lower only once they have moved. For the states that count it found none more than 0.03 eV lower.", "With r²SCAN+rVV10, VASP also relaxed the states that are stable or nearly so in a larger supercell, of 100 atoms whose images lie 15.1 Å apart, and corrected them likewise. That changed their energies by −0.02 eV at +1. In that cell they and the perfect crystal were last relaxed with four k-points in place of one, which by itself changed their energies by up to 0.01 eV. HSE06 wasn't run in that cell, and its energies at those charges are given the same changes. Any other charge takes the change of the nearest one that was repeated.", "As the Fermi level rises through the gap, the defect's charge goes from +1 to 0. (+1/0) is shallow: no deeper state of its electron was found, and a hydrogen-like model with a calculated band mass of 0.17 free-electron masses binds it by under 0.01 eV. No negative state was found to be stable in the gap.", "Counting from the valence-band top, the study from r²SCAN+rVV10's energies, in HSE06's gap of 0.60 eV on r²SCAN's structure, has (+1/0) shallow, under 0.01 eV from the conduction-band bottom by a hydrogen-like model.", "At a charge of +1, it has 4 Te at 2.60 to 2.66 Å.", "In HSE06 some of the charge is in a band at a charge of 0, so that state is left out.", "The defect's own relaxation in HSE06 gained 0.02 eV at +1.", "Where Cu has a partly filled d or f shell, its levels are less sure, since its starting structures and spins come from semilocal functionals, and a hybrid too can misplace such a shell.", "These further numbers aren't settled. A state at a charge of 0 isn't counted, since some of the charge is in a band. If it is counted, then by HSE06's own states, at +1 and 0, (+1/0) lies 0.16 eV inside the conduction band. The energy of so spread an electron depends on the cell. At its one k-point, the perfect crystal's lowest empty level lies 0.27 eV above the conduction-band bottom, and the electron gains up to 0.08 eV by exchange with itself.", "A shallow level's depth isn't the hybrid's own, since the model takes the mass and permittivity that the study in r²SCAN used."], "on DD-RSH-CAM": ["Our DFT code then relaxed the perfect cell and two of the defect's structures in DD-RSH-CAM, on the same lattice but without dispersion forces. The perfect cell's atoms moved by up to 0.02 Å, which gained 0.00 eV, and the defect's structures were given the same moves beforehand. The valence-band top and the gap of 0.47 eV are DD-RSH-CAM's by our DFT code for the crystal's own cell, whose atoms were relaxed likewise, but on a k-mesh and with its symmetry kept. That widened the gap by 0.01 eV. DD-RSH-CAM's share of exact exchange falls from 100% at short range to 3% at long range, which is the inverse of the crystal's electronic permittivity, and is half way between at 0.4 Å.", "At each structure's end our DFT code searched for a lower electronic state, with the net spin free. The atoms were held in that search, so it can miss a state that is lower only once they have moved. For the states that count it found none more than 0.03 eV lower.", "With r²SCAN+rVV10, VASP also relaxed the states that are stable or nearly so in a larger supercell, of 100 atoms whose images lie 15.1 Å apart, and corrected them likewise. That changed their energies by −0.02 eV at +1. In that cell they and the perfect crystal were last relaxed with four k-points in place of one, which by itself changed their energies by up to 0.01 eV. DD-RSH-CAM wasn't run in that cell, and its energies at those charges are given the same changes. Any other charge takes the change of the nearest one that was repeated.", "As the Fermi level rises through the gap, the defect's charge goes from +1 to 0. (+1/0) is shallow: no deeper state of its electron was found, and a hydrogen-like model with a calculated band mass of 0.17 free-electron masses binds it by under 0.01 eV. No negative state was found to be stable in the gap.", "Counting from the valence-band top, the study from r²SCAN+rVV10's energies, in HSE06's gap of 0.6 eV, has (+1/0) shallow, under 0.01 eV from the conduction-band bottom by a hydrogen-like model.", "At a charge of +1, it has 4 Te at 2.61 to 2.68 Å.", "In DD-RSH-CAM some of the charge is in a band at a charge of 0, so that state is left out.", "The defect's own relaxation in DD-RSH-CAM gained 0.03 eV at +1.", "Where Cu has a partly filled d or f shell, its levels are less sure, since its starting structures and spins come from semilocal functionals, and a hybrid too can misplace such a shell.", "These further numbers aren't settled. A state at a charge of 0 isn't counted, since some of the charge is in a band. If it is counted, then by DD-RSH-CAM's own states, at +1 and 0, (+1/0) lies 0.16 eV inside the conduction band. The energy of so spread an electron depends on the cell. At its one k-point, the perfect crystal's lowest empty level lies 0.25 eV above the conduction-band bottom, and the electron gains up to 0.06 eV by exchange with itself.", "A shallow level's depth isn't the hybrid's own, since the model takes the mass and permittivity that the study in r²SCAN used."]}, "run_times": ["HSE06 single point, with a search for lower states, in our DFT code (50 atoms): 285 s on 8 vCPUs (AMD EPYC).", "HSE06 relaxation, with a search for lower states, in our DFT code, 3 runs (50 to 51 atoms): 371 to 1,493 s each on 8 vCPUs (AMD EPYC, Intel Xeon).", "HSE06 band edges of the host in our DFT code, 2 runs (10 atoms): 15 to 25 s each on 16 vCPUs (Intel Xeon).", "HSE06 relaxation of the host's own cell in our DFT code (10 atoms): 47 s on 8 vCPUs (AMD EPYC).", "DD-RSH-CAM single point, with a search for lower states, in our DFT code (50 atoms): 1,523 s on 8 vCPUs (Intel Xeon).", "DD-RSH-CAM relaxation, with a search for lower states, in our DFT code, 3 runs (50 to 51 atoms): 1,104 to 1,377 s each on 8 vCPUs (AMD EPYC, Intel Xeon).", "DD-RSH-CAM band edges of the host in our DFT code, 2 runs (10 atoms): 16 to 29 s each on 16 vCPUs (Intel Xeon).", "DD-RSH-CAM relaxation of the host's own cell in our DFT code (10 atoms): 58 s on 8 vCPUs (AMD EPYC).", "HSE06 single point of a reference in our DFT code (1 atoms): 14 s on 8 vCPUs (AMD EPYC).", "r²SCAN+rVV10 single point, with a search for lower states, in our DFT code, 2 runs (50 to 51 atoms): 82 to 108 s each on 8 vCPUs (AMD EPYC, Intel Xeon).", "r²SCAN+rVV10 single point of a reference in our DFT code (1 atoms): 3 s on 8 vCPUs (AMD EPYC)."]}